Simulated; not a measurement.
{"formula": "LaTl", "space_group": "Pm-3m", "property": "Raman spectrum", "method": {"name": "harmonic modes at Γ, from force constants by perturbation theory in r²SCAN", "program": "The DFT code, with our own scripts for the modes and their symmetries", "known_error": "In our tests on 8 metals, half of 23 measured Raman lines were met within 2.1%, but three were 13 to 15% off."}, "notes": ["The k-points can move a metal's low modes far: in our tests a denser mesh raised one by half in one metal, and made a large imaginary one real in another.", "The vibrations are calculated without spin–orbit coupling, which can shift them with such heavy atoms."], "values": {"lines_allowed_by_symmetry": 0, "strongest_line_cm-1": null, "strongest_line_percent_of_area": null, "strongest_line_efficiency_1e-9_per_cm_per_sr": 0, "total_efficiency_1e-9_per_cm_per_sr": 0, "lines": [], "optical_modes_by_where_symmetry_allows_them": {"infrared": "T1u"}}, "structure": {"cell": {"a": 3.977}, "sites": [["La", "1a", 0, 0, 0], ["Tl", "1b", 0.5, 0.5, 0.5]], "relaxed_in": "r²SCAN", "starting_structure": "a measured one from the Crystallography Open Database"}, "ground_state": {"method": "r²SCAN", "program": "dft", "energy_above_hull_meV_per_atom": 0, "magnetic_order": "none"}, "notes_on_the_results": {"notes": ["There is no first-order Raman line. Weaker scattering by pairs of phonons isn't calculated.", "A separate calculation of its harmonic spectrum, by frozen waves, found no imaginary mode at its own wavevectors."]}, "run_times": {"this_property": ["r²SCAN DFPT Γ-point phonons with their ground state (2 atoms, 3,456 k-points): 17 s on 16 vCPUs (Intel Xeon)."]}}